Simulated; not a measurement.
{"formula": "La3RhSn3", "space_group": "C2/m", "property": "electric field gradients and quadrupole couplings", "method": {"name": "r²SCAN", "program": "dft", "known_error": "In our tests on 74 crystals, none a known magnet or with a U, 83 quadrupole couplings lay typically 10% from the measured ones, but small ones can be far off, and in four salts with nearly degenerate d orbitals Fe's Mössbauer splittings were mostly 1.6 to 3 times too large."}, "notes": ["The gradients are for atoms at rest. Vzz is the tensor's principal value of largest size. A coupling is the size of eQVzz/h, for the isotope's tabulated quadrupole moment Q (Stone, IAEA, INDC(NDS)-0833, 2021). A site's number counts its element's sites in the structure's order.", "Spin–orbit coupling is left out, which can move the gradients at and beside Sn. In our tests it moved some heavy elements' by next to nothing, and Bi's in Bi₂Se₃ by over half.", "The gradients are those of the magnetic state, whose order, uneven filling of the orbitals or slight distortion can give a site a gradient or an asymmetry that the structure's symmetry forbids. Where it makes a site's atoms differ, the largest is given. An NQR line leaves out the hyperfine field of that order, which would split it.", "The remaining notes are on the crystal's structure and ground state.", "r²SCAN can give a metal moments that are too large, or that the real one lacks, and can choose the wrong order."], "caution": "Some of these results are doubtful; see the notes after them.", "values": {"sites": {"La1": {"Vzz_1e21_V_per_m2": -4.66, "asymmetry": 0.67, "Vzz_axis": "towards a neighbouring Rh", "isotope": "139La", "quadrupole_coupling_size_MHz": 23.2, "highest_NQR_line_MHz": 4.73}, "La2": {"Vzz_1e21_V_per_m2": -2.0, "asymmetry": 0.95, "Vzz_axis": "at 79° to its shortest bond (to Sn)", "isotope": "139La", "quadrupole_coupling_size_MHz": 9.98, "highest_NQR_line_MHz": 1.93}, "La3": {"Vzz_1e21_V_per_m2": 4.13, "asymmetry": 0.48, "Vzz_axis": "at 89° to its shortest bond (to Rh)", "isotope": "139La", "quadrupole_coupling_size_MHz": 20.6, "highest_NQR_line_MHz": 4.31}, "Rh": {"Vzz_1e21_V_per_m2": 6.71, "asymmetry": 0.05}, "Sn1": {"Vzz_1e21_V_per_m2": 19.2, "asymmetry": 0.2}, "Sn2": {"Vzz_1e21_V_per_m2": -15.2, "asymmetry": 0.76}, "Sn3": {"Vzz_1e21_V_per_m2": 18.3, "asymmetry": 0.07}}}, "structure": {"cell": {"a": 11.664, "b": 4.684, "c": 15.613, "beta": 109.58}, "sites": [["La", "4i", 0.0226, 0, 0.3839], ["La", "4i", 0.1017, 0, 0.9219], ["La", "4i", 0.2448, 0, 0.2427], ["Rh", "4i", 0.2478, 0, 0.6141], ["Sn", "4i", 0.3448, 0, 0.466], ["Sn", "4i", 0.383, 0, 0.9222], ["Sn", "4i", 0.4629, 0, 0.7606]], "relaxed_in": "r²SCAN", "starting_structure": "a calculated one from the Alexandria database"}, "ground_state": {"method": "r²SCAN", "program": "dft", "energy_above_hull_meV_per_atom": 33, "magnetic_order": "antiferromagnetic", "kind_of_order_is_decided_in_this_method": false}, "notes_on_the_results": {"notes": ["At Rh, Sn1, Sn2 and Sn3, a coarser mesh of k-points may change the gradient by up to a quarter, or by 0.04 × 10²¹ V/m² where it is small.", "Where the asymmetry is near 1, Vzz's sign and axis say little.", "The remaining notes are on the crystal's structure and ground state.", "The magnetic order is undecided, since the lowest states are too close to rank with confidence."]}, "run_times": {"this_property": ["r²SCAN single point with electric field gradients, 2 runs (28 atoms, spin-polarised): 2.2 min (80 k-points) and 3.5 min (150 k-points) on 16 vCPUs (AMD EPYC)."]}}